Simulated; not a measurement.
{"title": "Surface group's replacement, on hydroxylated rutile SnO₂(110), with 4.7 terminal OH and 4.7 bridging OH per nm²: NH₃ replaces a surface OH with NH₂, releasing H₂O", "sort": "surface group's replacement", "process": "Steps of this sort occur in a surface's treatment before or during atomic layer deposition. These molecules and this surface are one of many combinations that were calculated for comparison, and need not be a working process.", "equation": "OH* + NH₃ → NH₂* + H₂O", "notation": "A star marks what is bound to the surface.", "surface": "hydroxylated rutile SnO₂(110), with 4.7 terminal OH and 4.7 bridging OH per nm²", "molecules": ["NH₃, ammonia", "H₂O, water"], "series": [{"series": "on several surfaces: NH₃ replaces a surface OH with NH₂, releasing H₂O", "what_changes": "the surface", "here": "hydroxylated rutile SnO₂(110), with 4.7 terminal OH and 4.7 bridging OH per nm²"}, {"series": "on hydroxylated rutile SnO₂(110), with 4.7 terminal OH and 4.7 bridging OH per nm²: HY replaces a surface OH with Y, releasing H₂O", "what_changes": "the molecule HY", "here": "NH₃"}], "method": {"slab": "The slab was cut from the bulk crystal, with 4 trilayers, of which the lowest 2 are held. Water was split on it, at places that were sought with the learned potential PET-MAD and ranked in r²SCAN+rVV10. Its back has the same ending, which is held too. The cell has r²SCAN+rVV10's own lattice constants. Binding on this face changes with the number of layers. On the bare slab, split water is bound about 0.1 eV (6%) more weakly than with five or six. For this record DFT relaxed all but the 90 held atoms of the slab's 180 (Sn₄₈H₂₄O₁₀₈), in a periodic cell of 11.71 by 11.71 Å at 70° (1.29 nm²) that is 30 Å high.", "dft": "Plane-wave PAW DFT in our DFT code, with a cutoff of 540 eV (around which the plane waves fade out), the Γ point alone, Gaussian smearing of 0.01 eV and a dipole correction. Each gas is one molecule in a box, at the same cutoff. Structures were converged on r²SCAN+rVV10's own forces, to 0.03 eV/Å unless a doubt says otherwise, by our optimiser, in which a learned potential only chooses the next point. Each energy is then a single point with a search for lower electronic states, magnetic ones included. The values in HSE06-D3(BJ), rev-vdW-DF2 and RPBE are such single points on r²SCAN+rVV10's structures, and not those methods' own minima or saddles. RPBE has no dispersion term, so can put a state that dispersion binds, as it does a large adsorbed molecule, far too high.", "search": "Paths were searched with the potential PET-MAD (PET-MAD-S 1.6, learned from r²SCAN without spin), with D3(BJ) added. From 2 choices of reacting atoms it relaxed 191 poses with the bonds half made, tried to climb from 6 of them to saddles, and drove the bonds from 52 other starts, and found 5 paths, repeats included. The choices were of these sorts: in place of an OH bonded to one Sn, with the molecule's hydrogen going straight to the OH; in place of an OH bonded to one Sn, with the molecule's proton passed on by an OH bonded to two Sn. A second learned potential made 66 further searches for saddles and relaxed 200 poses of the adsorbed gas. One of the lowest paths was then tried in DFT. Each saddle has a negative curvature in DFT, and was followed down on both sides. A lower path, or another reaction altogether, may exist. Any barrier between the gas and the path's start wasn't searched for in DFT.", "zero_point_terms": "They are harmonic, from the vibrations of 14 atoms at and around the reacting bonds, with all the others held. Each is for r²SCAN+rVV10's own states, and needn't suit a method whose value is between others.", "warnings": "The optimiser's points go through the program's interface for dynamics, which can warn of a trajectory's energy whenever the search jumps to an unrelated structure. A real change of electronic state at a given structure shows against its single point, and is then listed as a doubt."}, "known_errors": ["This sort of step hasn't been checked against measurements. Where 17 of our saddles' energies from the gas were set against experiments, mostly for small molecules on silicon and metals, r²SCAN+rVV10 was off by 0.38 eV on average (70% of their mean size), and too low in 16. On the same structures the error was 0.30 eV (55%) in rev-vdW-DF2, 0.28 eV (51%) in RPBE.", "In 97 random steps of this kind, searched with one potential, a second search with twice the tries found a path more than 0.1 eV lower, or one with no barrier, in 16, where barriers averaged 0.9 eV. Three slower ones hadn't ended, and neither search can find a mechanism that wasn't among its routes.", "On our structures, mostly of non-metals, VASP's single points repeated 133 of r²SCAN+rVV10's barriers to 0.008 eV on average (1% of their mean size), and 159 reaction energies to 0.012 eV (1%). A finer k-mesh moved such values by under 0.01 eV on average (under 1%), and by 0.17 eV at most.", "Energies are electronic ones, extrapolated to no smearing, with no zero-point, thermal or entropy terms and no spin–orbit coupling. They hold for this slab and coverage, and the slab's size wasn't varied for this case."], "doubts": ["Some of these results are doubtful; see the notes after them."], "reacting_bonds": {"site_and_mechanism": "in place of an OH bonded to one Sn, with the molecule's hydrogen going straight to the OH", "bonds_to_form": ["H182–O174", "Sn144–N181"], "bonds_to_break": ["N181–H182"], "bonds_free_to_break_or_stay": ["Sn144–O174"]}, "outcome": "One saddle was found on the path.", "values": [{"quantity": "barrier", "definition": "The energy of the saddle less that of the path's start.", "eV": {"r²SCAN+rVV10": 2.29, "HSE06-D3(BJ)": 2.36, "rev-vdW-DF2": 2.22, "RPBE": 2.47}, "agreement": "The slab's 3 methods with dispersion span 0.14 eV, or 6% of r²SCAN+rVV10's value.", "zero_point_term_to_add_eV": {"r²SCAN+rVV10": -0.09}}, {"quantity": "saddle's energy from the gas", "definition": "The energy of the saddle less that of the reactants apart. It's negative where the saddle lies below the gas's level.", "eV": {"r²SCAN+rVV10": 1.71, "HSE06-D3(BJ)": 1.78, "rev-vdW-DF2": 1.64, "RPBE": 2.27}, "agreement": "The slab's 3 methods with dispersion agree on the sign, and span 0.14 eV, or 8% of r²SCAN+rVV10's value. RPBE, without dispersion, has the same sign as r²SCAN+rVV10.", "zero_point_term_to_add_eV": {"r²SCAN+rVV10": 0.01}}, {"quantity": "reverse barrier", "definition": "The energy of the saddle less that of the path's end.", "eV": {"r²SCAN+rVV10": 1.92, "HSE06-D3(BJ)": 2.06, "rev-vdW-DF2": 1.8, "RPBE": 2.02}, "agreement": "The slab's 3 methods with dispersion span 0.26 eV, or 14% of r²SCAN+rVV10's value.", "zero_point_term_to_add_eV": {"r²SCAN+rVV10": -0.04}}, {"quantity": "adsorption energy", "definition": "The energy of the path's start less that of the reactants apart. It's negative where the gas binds, before it reacts. Only places near the reacting sites were searched.", "eV": {"r²SCAN+rVV10": -0.58, "HSE06-D3(BJ)": -0.58, "rev-vdW-DF2": -0.58, "RPBE": -0.2}, "agreement": "The slab's 3 methods with dispersion agree on the sign, and span 0.00 eV, or 0% of r²SCAN+rVV10's value. RPBE, without dispersion, has the same sign as r²SCAN+rVV10.", "zero_point_term_to_add_eV": {"r²SCAN+rVV10": 0.1}}, {"quantity": "reaction energy, with further reactions", "definition": "The energy of the products apart less that of the reactants apart. It's negative where the step releases energy. The surface after was relaxed from this path's end, and may not be in its lowest form. It isn't that of the equation as written, since other bonds have changed too (in the surface after the step, H167–N181 formed).", "eV": {"r²SCAN+rVV10": -0.01, "HSE06-D3(BJ)": -0.1, "rev-vdW-DF2": -0.05, "RPBE": -0.04}, "agreement": "The slab's 3 methods with dispersion agree on the sign, and span 0.09 eV.", "zero_point_term_to_add_eV": {"r²SCAN+rVV10": 0.03}}, {"quantity": "reaction energy before anything leaves", "definition": "The energy of the path's end less that of the reactants apart.", "eV": {"r²SCAN+rVV10": -0.21, "HSE06-D3(BJ)": -0.28, "rev-vdW-DF2": -0.15, "RPBE": 0.25}, "agreement": "The slab's 3 methods with dispersion agree on the sign, and span 0.13 eV, or 62% of r²SCAN+rVV10's value. RPBE, without dispersion, has the opposite sign to r²SCAN+rVV10.", "zero_point_term_to_add_eV": {"r²SCAN+rVV10": 0.04}}, {"quantity": "desorption energy of what leaves, with further reactions", "definition": "The energy of the products apart less that of the path's end. It includes the surface's relaxation afterwards, and no barrier to it was searched for. It isn't that of the equation as written, since other bonds have changed too (in the surface after the step, H167–N181 formed).", "eV": {"r²SCAN+rVV10": 0.2, "HSE06-D3(BJ)": 0.19, "rev-vdW-DF2": 0.11, "RPBE": -0.29}, "agreement": "The slab's 3 methods with dispersion agree on the sign, and span 0.09 eV, or 45% of r²SCAN+rVV10's value. RPBE, without dispersion, has the opposite sign to r²SCAN+rVV10.", "zero_point_term_to_add_eV": {"r²SCAN+rVV10": -0.01}}], "rate_constants": {"about": "log₁₀ of rates in s⁻¹ over one saddle at one site, by harmonic transition-state theory. Each takes its method's energies, and r²SCAN+rVV10's quantum vibrations of the atoms that the zero-point terms cover, with those under 50 cm⁻¹ raised to that. The spread is that of the methods with dispersion. It isn't the whole error, since tunnelling, other paths, anharmonic motion and the other atoms' entropy are left out. None is given where a barrier is too low for the theory, or from a molecule that the method binds by under 3kT. They haven't been checked against measurements, and aren't rates of growth or etching.", "tables": [{"of": "From the gas over the saddle. It's for a free site and an ideal gas at 1 Torr, and holds while adsorbed molecules mostly desorb again. None is given where they would mostly fill the site.", "rates": [{"celsius": 100, "log10_per_second": {"r²SCAN+rVV10": -21.0, "HSE06-D3(BJ)": -22.0, "rev-vdW-DF2": -20.2, "RPBE": -28.6}, "spread_in_decades": 1.8}, {"celsius": 200, "log10_per_second": {"r²SCAN+rVV10": -16.2, "HSE06-D3(BJ)": -17.0, "rev-vdW-DF2": -15.5, "RPBE": -22.2}, "spread_in_decades": 1.5}, {"celsius": 300, "log10_per_second": {"r²SCAN+rVV10": -13.0, "HSE06-D3(BJ)": -13.7, "rev-vdW-DF2": -12.5, "RPBE": -17.9}, "spread_in_decades": 1.2}, {"celsius": 400, "log10_per_second": {"r²SCAN+rVV10": -10.8, "HSE06-D3(BJ)": -11.3, "rev-vdW-DF2": -10.3, "RPBE": -15.0}, "spread_in_decades": 1.0}]}, {"of": "From the path's start over the saddle. The molecule can desorb instead, so this doesn't rank gases by how readily they react.", "rates": [{"celsius": 100, "log10_per_second": {"r²SCAN+rVV10": -17.5, "HSE06-D3(BJ)": -18.4, "rev-vdW-DF2": -16.5, "RPBE": -19.9}, "spread_in_decades": 1.9}, {"celsius": 200, "log10_per_second": {"r²SCAN+rVV10": -11.2, "HSE06-D3(BJ)": -12.0, "rev-vdW-DF2": -10.5, "RPBE": null}, "spread_in_decades": 1.5}, {"celsius": 300, "log10_per_second": {"r²SCAN+rVV10": -7.2, "HSE06-D3(BJ)": -7.8, "rev-vdW-DF2": -6.6, "RPBE": null}, "spread_in_decades": 1.2}, {"celsius": 400, "log10_per_second": {"r²SCAN+rVV10": -4.3, "HSE06-D3(BJ)": -4.8, "rev-vdW-DF2": -3.8, "RPBE": null}, "spread_in_decades": 1.0}]}, {"of": "Backwards from the path's end over the saddle. The molecule can desorb instead, so this doesn't rank gases by how readily they react.", "rates": [{"celsius": 100, "log10_per_second": {"r²SCAN+rVV10": -13.2, "HSE06-D3(BJ)": -15.1, "rev-vdW-DF2": null, "RPBE": null}}, {"celsius": 200, "log10_per_second": {"r²SCAN+rVV10": -7.8, "HSE06-D3(BJ)": -9.3, "rev-vdW-DF2": null, "RPBE": null}}, {"celsius": 300, "log10_per_second": {"r²SCAN+rVV10": -4.2, "HSE06-D3(BJ)": -5.5, "rev-vdW-DF2": null, "RPBE": null}}, {"celsius": 400, "log10_per_second": {"r²SCAN+rVV10": -1.8, "HSE06-D3(BJ)": null, "rev-vdW-DF2": null, "RPBE": null}}]}]}, "states": {"about": "All of these are r²SCAN+rVV10's, unless a key names another method. An atom's number is its place in the cell, and a bonded neighbour is any atom within about 1.3 times the sum of the covalent radii, which at a saddle can be a mere contact. Energies count from the surface before the step, with any arriving gas far away. An imaginary wavenumber is from DFT's curvature along a direction that the optimiser's model gave, so its size is a lower limit. Stiff vibrations are the harmonic ones above 1300 cm⁻¹, of the atoms around the reacting bonds alone. A slab's gap and edges are those of the whole thin slab at its k-points, surface states and underside included, so they aren't the material's own. Where a molecule has no bound empty level, its LUMO is a state of its box. The dipole is the whole cell's, and is positive where its positive end is on top.", "in_order": [{"state": "the surface before the step", "is": "a minimum", "lengths_Å": {"Sn144–O174": 2.02}, "stiff_vibrations_per_cm": [3004, 3736], "bonded_neighbours_Å": {"Sn144": "O174 2.02, O126 2.06, O138 2.07, O135 2.08, O151 2.09, O154 2.09", "O174": "H175 0.97, Sn144 2.02"}, "bader_charges_e": {"Sn144": 2.6, "O174": -1.24}, "gap_eV": {"r²SCAN+rVV10": 2.29, "HSE06-D3(BJ)": 3.39}, "band_edges_from_the_vacuum_eV": {"r²SCAN+rVV10": {"highest_filled": -7.49, "lowest_empty": -5.2}, "HSE06-D3(BJ)": {"highest_filled": -8.39, "lowest_empty": -4.99}}, "dipole_e_Å": 0.0}, {"state": "the arriving gas", "is": "a molecule of NH₃", "lengths_Å": {"N181–H182": 1.01}, "stiff_vibrations_per_cm": [1670, 1671, 3475, 3592, 3594], "bonded_neighbours_Å": {"N181": "H184 1.01, H182 1.01, H183 1.01", "H182": "N181 1.01"}, "bader_charges_e": {"N181": -1.05, "H182": 0.35}, "homo_lumo_gap_eV": {"r²SCAN+rVV10": 6.23, "HSE06-D3(BJ)": 6.76}}, {"state": "the path's start", "is": "a minimum", "energy_eV": -0.58, "lengths_Å": {"H182–O174": 2.11, "Sn144–N181": 4.13, "N181–H182": 1.02, "Sn144–O174": 2.03}, "stiff_vibrations_per_cm": [1651, 1673, 3064, 3421, 3549, 3596, 3642], "bonded_neighbours_Å": {"Sn144": "O174 2.03, O138 2.06, O126 2.06, O135 2.09, O151 2.09, O154 2.09", "O174": "H175 0.97, Sn144 2.03", "N181": "H184 1.01, H183 1.01, H182 1.02", "H182": "N181 1.02"}, "bader_charges_e": {"Sn144": 2.6, "O174": -1.24, "N181": -1.11, "H182": 0.42, "sum over the atoms from the gas": 0.06}, "gap_eV": {"r²SCAN+rVV10": 1.98, "HSE06-D3(BJ)": 2.97}, "dipole_e_Å": 0.19}, {"state": "the saddle", "is": "a saddle", "energy_eV": 1.71, "lengths_Å": {"H182–O174": 1.04, "Sn144–N181": 2.63, "N181–H182": 1.51, "Sn144–O174": 2.48}, "angles_deg": {"N181–H182–O174": 157, "Sn144–O174–H182": 74, "H182–N181–Sn144": 64, "O174–Sn144–N181": 58}, "imaginary_wavenumber_per_cm": 323, "stiff_vibrations_per_cm": [1533, 1585, 2368, 3163, 3317, 3397, 3541], "bonded_neighbours_Å": {"Sn144": "O138 2.03, O151 2.06, O154 2.09, O135 2.10, O126 2.15, O174 2.48, N181 2.63", "O174": "H175 0.99, H182 1.04, Sn144 2.48", "N181": "H183 1.01, H184 1.02, Sn144 2.63", "H182": "O174 1.04"}, "bader_charges_e": {"Sn144": 2.55, "O174": -1.29, "N181": -1.27, "H182": 0.61}, "gap_eV": {"r²SCAN+rVV10": 0.77, "HSE06-D3(BJ)": 1.62}, "dipole_e_Å": 0.06}, {"state": "the path's end", "is": "a minimum", "energy_eV": -0.21, "lengths_Å": {"H182–O174": 1.04, "Sn144–N181": 2.09, "N181–H182": 1.56, "Sn144–O174": 3.95}, "stiff_vibrations_per_cm": [1563, 1651, 2240, 2623, 3393, 3504, 3851], "bonded_neighbours_Å": {"Sn144": "O135 2.07, O138 2.07, O126 2.08, O154 2.11, O151 2.11, N181 2.09", "O174": "H175 0.96, H182 1.04", "N181": "H183 1.02, H184 1.02, Sn144 2.09", "H182": "O174 1.04"}, "bader_charges_e": {"Sn144": 2.54, "O174": -1.22, "N181": -1.27, "H182": 0.62}, "gap_eV": {"r²SCAN+rVV10": 1.98, "HSE06-D3(BJ)": 2.91}, "dipole_e_Å": 0.28}, {"state": "the surface after the step", "is": "a minimum", "lengths_Å": {"Sn144–N181": 2.19}, "stiff_vibrations_per_cm": [1588, 1672, 3125, 3418, 3545], "bonded_neighbours_Å": {"Sn144": "O126 2.03, O135 2.05, O138 2.06, O151 2.08, O154 2.08, N181 2.19", "N181": "H183 1.02, H184 1.02, H167 1.04, Sn144 2.19"}, "bader_charges_e": {"Sn144": 2.58, "N181": -1.21}, "gap_eV": {"r²SCAN+rVV10": 2.18, "HSE06-D3(BJ)": 3.26}, "band_edges_from_the_vacuum_eV": {"r²SCAN+rVV10": {"highest_filled": -6.92, "lowest_empty": -4.74}, "HSE06-D3(BJ)": {"highest_filled": -7.78, "lowest_empty": -4.52}}, "dipole_e_Å": 0.32, "other_bonds_since_the_reactants": "H167–N181 formed, and O161–H167 parted"}, {"state": "the leaving gas", "is": "a molecule of H₂O", "lengths_Å": {"H182–O174": 0.96}, "stiff_vibrations_per_cm": [1642, 3812, 3912], "bonded_neighbours_Å": {"O174": "H175 0.96, H182 0.96", "H182": "O174 0.96"}, "bader_charges_e": {"O174": -1.14, "H182": 0.57}, "homo_lumo_gap_eV": {"r²SCAN+rVV10": 7.22, "HSE06-D3(BJ)": 7.97}}]}, "structures": {"about": "Positions in Å of the reacting groups and the atoms that hold them, with the vacuum along +z. The slab is periodic in its plane, so two bonded atoms may be printed a cell apart. The minima and saddles are r²SCAN+rVV10's.", "the path's start": "O126 5.99 8.19 16.46; O135 3.83 8.45 18.25; O138 6.46 10.28 18.31; Sn144 5.90 8.30 18.52; O151 5.35 6.29 18.64; O154 7.98 8.14 18.70; O174 5.52 8.67 20.48; H175 4.85 8.03 20.76; N181 8.17 8.55 21.96; H182 7.24 8.27 21.65; H183 8.83 7.87 21.60; H184 8.19 8.51 22.97", "the saddle": "O126 5.97 8.20 16.51; O135 3.86 8.45 18.29; O138 6.41 10.24 18.46; Sn144 5.93 8.28 18.66; O151 5.36 6.30 18.75; O154 8.00 8.12 18.46; O174 4.72 8.75 20.78; H175 4.07 8.02 20.91; N181 7.17 8.33 20.98; H182 5.67 8.42 21.04; H183 7.68 7.45 20.87; H184 7.00 8.37 21.99", "the path's end": "O126 5.98 8.20 16.48; O135 3.87 8.46 18.39; O138 6.45 10.26 18.40; Sn144 5.92 8.27 18.56; O151 5.33 6.24 18.56; O154 8.02 8.13 18.65; O174 5.30 10.43 21.80; H175 4.87 10.30 22.65; N181 5.87 8.18 20.65; H182 5.59 9.50 21.44; H183 6.68 7.63 20.93; H184 5.06 7.61 20.88"}, "notes_on_the_results": {"doubts": ["By the surface after the step, H167–N181 formed, and O161–H167 parted too. The equation doesn't show that, and the energies include it."]}, "run_times": ["search for the step's paths with the learned potential PET-MAD and D3(BJ) (184 atoms): 16,307 s on 16 vCPUs (AMD EPYC).", "first guesses at the step's saddles with the learned potential PET-MAD and D3(BJ) (184 atoms): 650 s on 16 vCPUs (AMD EPYC).", "searches for saddles and their ends with a learned potential, and not DFT, 2 runs (184 atoms): 3 to 283 s each on one shared H100.", "relaxations with a learned potential, and not DFT, 2 runs (181 to 184 atoms): 36 to 41 s each on one shared H100.", "checks of the proposed structures with the learned potential PET-MAD and D3(BJ), 2 runs (184 atoms): 53 to 102 s each on 8 vCPUs (Intel Xeon).", "r²SCAN+rVV10 relaxation in our DFT code, with the learned potential PET-MAD choosing the steps, 7 runs (180 to 184 atoms): 73 to 395 s each on 16 vCPUs (Intel Xeon).", "r²SCAN+rVV10 single point in our DFT code, with a search for lower electronic states, 10 runs (180 to 184 atoms): 94 to 352 s each on 16 vCPUs (AMD EPYC, AMD EPYC 9755, Intel Xeon, Intel Xeon 6975P-C).", "r²SCAN+rVV10 relaxation of a molecule in our DFT code, with the learned potential PET-MAD choosing the steps, 2 runs (3 to 4 atoms): 14 to 131 s each on 8 vCPUs (AMD EPYC, Intel Xeon).", "r²SCAN+rVV10 single point of a molecule in our DFT code, with a search for lower electronic states, 2 runs (3 to 4 atoms): 18 to 47 s each on 8 vCPUs (AMD EPYC, Intel Xeon).", "r²SCAN+rVV10 search for saddles and their ends in our DFT code, with the learned potential PET-MAD choosing the steps (184 atoms): 673 s on 16 vCPUs (Intel Xeon).", "search for the lowest product with the learned potential PET-MAD and D3(BJ) (184 atoms): 570 s on 16 vCPUs (AMD EPYC).", "rev-vdW-DF2 single point of a molecule in our DFT code, with a search for lower electronic states, 2 runs (3 to 4 atoms): 10 to 18 s each on 8 vCPUs (AMD EPYC, Intel Xeon).", "RPBE single point of a molecule in our DFT code, with a search for lower electronic states, 2 runs (3 to 4 atoms): 6 to 11 s each on 8 vCPUs (AMD EPYC, Intel Xeon).", "HSE06-D3(BJ) single point of a molecule in our DFT code, with a search for lower electronic states, 2 runs (3 to 4 atoms): 11 to 17 s each on 8 vCPUs (AMD EPYC, Intel Xeon).", "rev-vdW-DF2 single point in our DFT code, with a search for lower electronic states (180 atoms): 75 s on 16 vCPUs (AMD EPYC).", "RPBE single point in our DFT code, with a search for lower electronic states (180 atoms): 93 s on 16 vCPUs (Intel Xeon Platinum 8488C).", "HSE06-D3(BJ) single point in our DFT code, with a search for lower electronic states (180 atoms): 826 s on 16 vCPUs (Intel Xeon).", "rev-vdW-DF2 single points on 4 structures in our DFT code, with a search for lower electronic states (184 atoms): 548 s on 16 vCPUs (Intel Xeon).", "RPBE single points on 4 structures in our DFT code, with a search for lower electronic states (184 atoms): 269 s on 16 vCPUs (Intel Xeon).", "HSE06-D3(BJ) single points on 4 structures in our DFT code, with a search for lower electronic states (184 atoms): 74 s on one H100.", "r²SCAN+rVV10 force constants by finite differences in our DFT code, 5 runs (180 to 184 atoms): 721 to 1,750 s each on 16 vCPUs (AMD EPYC, AMD EPYC 9755, Intel Xeon).", "r²SCAN+rVV10 force constants by finite differences in our DFT code, 2 runs (3 to 4 atoms): 44 to 55 s each on 8 vCPUs (AMD EPYC, Intel Xeon)."]}